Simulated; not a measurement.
{"formula": "K2Sc2PaS6", "space_group": "C2/m", "property": "band gap", "method": {"name": "HSE06, without phonons or spin–orbit coupling", "program": "dft", "known_error": "We have no test on such magnets, and in our tests on four magnetic dioxides of actinides HSE06 missed the measured gap by 0.3 eV on average."}, "notes": ["The least direct gap is taken within one spin.", "HSE06 with spin–orbit coupling isn't set up here for magnets.", "Spin–orbit coupling, which is left out, splits a partly filled f shell, and may change this gap markedly.", "Coordinates of k are in the reciprocal axes of the conventional cell.", "The remaining notes are on the crystal's structure and ground state.", "Few compounds of Pa have been made, so a missing competing phase is likelier than usual.", "A partly filled 5f shell has several states in r²SCAN, and a calculation can end in one that is up to 0.1 eV per atom above the lowest, with another gap and another ranking of the magnetic orders.", "r²SCAN puts the filled 5f levels of protactinium too high and the empty ones too low, so the real gap may be much wider than r²SCAN's.", "The ground state's two gaps alone don't show whether spin–orbit coupling has inverted the bands.", "r²SCAN+rVV10 can choose the wrong magnetic order, or give one to a crystal that really has none."], "caution": "The crystal's structure or ground state is in some doubt; see the notes after the results.", "values": {"band_gap_eV": 1.63, "gap_type": "indirect, but nearly direct", "valence_top_at": "zone-boundary point k = (0, 1, 0)", "conduction_bottom_at": "zone-boundary point k = (0.5, 0.5, −0.5)", "least_direct_gap_eV": 1.65, "least_direct_gap_at": "zone-boundary point k = (0.5, 0.5, −0.5)", "band_gap_with_spin_orbit_eV": null}, "structure": {"cell": {"a": 6.657, "b": 11.61, "c": 7.717, "beta": 106.7}, "sites": [["K", "4g", 0, 0.1657, 0], ["Sc", "4h", 0, 0.3334, 0.5], ["Pa", "2c", 0, 0, 0.5], ["S", "4i", 0.2815, 0, 0.3056], ["S", "8j", 0.2358, 0.1732, 0.6935]], "relaxed_in": "r²SCAN+rVV10", "starting_structure": "a calculated one from the Alexandria database"}, "ground_state": {"method": "r²SCAN+rVV10", "program": "dft", "energy_above_hull_meV_per_atom": 19, "band_gap_eV": 0.28, "band_gap_with_spin_orbit_eV": 0.17, "magnetic_order": "ferromagnetic", "kind_of_order_is_decided_in_this_method": false}, "notes_on_the_results": {"notes": ["Both edges belong to the majority spin.", "The remaining notes are on the crystal's structure and ground state.", "The ground state's moments on protactinium are the spins alone, without the orbital moments that spin–orbit coupling brings. The real moments on protactinium, and their order, may be quite different, or they may vanish.", "The magnetic order is undecided, since the lowest states are too close to rank with confidence."]}, "run_times": {"this_property": ["HSE06 single point with band energies, 2 runs (11 atoms, 30 k-points, bands at 4 k-points, spin-polarised): 2.5 min each on 16 vCPUs (AMD EPYC).", "PBEsol+U single point, 2 runs (11 atoms, 12 k-points, spin-polarised): 12 to 38 s each on 4 vCPUs (Intel Xeon).", "PBEsol+U search for the lowest filling of the orbitals (11 atoms, 12 k-points, spin-polarised, light settings): 21 s on 4 vCPUs (Intel Xeon).", "Together these used 84 vCPU-minutes."]}}